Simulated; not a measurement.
{"formula": "PbCd2Ni2O6", "space_group": "C2/m", "property": "magnetic ground state among collinear orders", "method": {"name": "r²SCAN+U (U = 2.4 eV on Ni)", "program": "dft", "known_error": "On oxides and halides with a U in our tests, it told rightly whether a magnet has a net moment or is an antiferromagnet in 158 of 184, missed measured ordered moments by 0.3 μB on average, and gave an order to 10 of 11 that really have none. Its competing phases and elements may have used any of our builds. Put on one zero, their energies agreed within 0.13 meV per atom in nine of ten, but about one magnetic run in fifty ended in another state."}, "notes": ["The moments are spins alone, and a site's is that within a sphere whose radius is about 0.4 of its atom's shortest bond.", "A label such as O2 counts that element's sites, in the structure's order.", "The values with spin–orbit coupling rest on a further run, with no atom moved and the spins started along c. All the others leave it out.", "In our tests on oxides of divalent Mn or Ni, the gap in r²SCAN with a U was mostly too narrow, by up to 1.8 eV."], "caution": "Some of these results are doubtful; see the notes after them.", "structure": {"cell": {"a": 5.425, "b": 9.43, "c": 5.678, "beta": 109.4}, "sites": [["Pb", "2a", 0, 0, 0], ["Cd", "4h", 0, 0.1726, 0.5], ["Ni", "4g", 0, 0.3356, 0], ["O", "4i", 0.2571, 0, 0.7839], ["O", "8j", 0.2315, 0.1786, 0.2135]], "relaxed_in": "r²SCAN+U (U = 2.4 eV on Ni)", "starting_structure": "a calculated one from the Alexandria database"}, "values": {"magnetic_order": "antiferromagnetic", "kind_of_order_is_decided_in_this_method": true, "net_moment_μB_per_formula_unit": 0.0, "site_moments_μB": {"Ni": [1.68, -1.68], "O2": [0.08, -0.08]}, "with_spin_orbit": {"sizes_of_spin_moments_μB": {"Ni": 1.68}}, "without_it_on_the_same_k_points": {"sizes_of_spin_moments_μB": {"Ni": 1.68}}, "list_of_orders": [{"order": "the ground state's order (spins opposed in all of the Ni–Ni pairs at 3.10 Å, none at 3.16 Å, none at 5.65 Å and none at 5.68 Å)", "energy_meV_per_magnetic_atom": -2.9}, {"order": "spins opposed in all of the Ni–Ni pairs at 3.10 Å, none at 3.16 Å, all at 5.65 Å and all at 5.68 Å", "energy_meV_per_magnetic_atom": -2.8}, {"order": "spins opposed in none of the Ni–Ni pairs at 3.10 Å, half at 3.16 Å, half at 5.65 Å and none at 5.68 Å", "energy_meV_per_magnetic_atom": -2.1}, {"order": "spins opposed in none of the Ni–Ni pairs at 3.10 Å, half at 3.16 Å, half at 5.65 Å and all at 5.68 Å", "energy_meV_per_magnetic_atom": -2.1}, {"order": "parallel spins", "energy_meV_per_magnetic_atom": 0}]}, "ground_state": {"method": "r²SCAN+U", "program": "dft", "energy_above_hull_meV_per_atom": 76}, "notes_on_the_results": {"notes": ["By their coarse meshes of k-points, the list's energies can be several meV off.", "Spins are opposed in all of the Ni–Ni pairs at 3.10 Å and in none at 3.16 Å. The spins form (010) layers 1.6 to 3.1 Å apart, two up and two down.", "This is the lowest state found from 13 collinear starts. The list's distances and energies, per Ni, are from rougher runs with fewer k-points, on the structure relaxed from parallel spins. With the full k-points, and relaxed only where that promised a gain, this state lies 2.9 meV per Ni below parallel spins. Relaxing this order promised next to no gain, so its structure is the one to which the parallel start relaxed. The list leaves out further states, from −1.6 up."]}}